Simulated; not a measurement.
{"property": "adsorption energy", "adsorbate": "AlMe2(OiPr)", "adsorbate_name": "isopropoxodimethylaluminium", "adsorbate_formula": "C5H13AlO", "surface": "bare amorphous InGaZnO₄", "series": ["Adsorption of compounds of Al on bare amorphous InGaZnO₄, changing the ligands"], "definition": "The energy of the slab with one adsorbate, less those of the relaxed clean slab and the free adsorbate, so that a negative one means binding. It has no zero-point, thermal or spin–orbit term.", "method": "Plane-wave PAW DFT, with a dipole correction and Gaussian smearing of 0.01 eV, extrapolated to none. r²SCAN+rVV10 relaxed the slabs at a cutoff of 570 eV with the Γ point. rev-vdW-DF2, RPBE-D3, HSE06-D3 and ωB97M-V are self-consistent single points on those structures, at 510 eV (570 for ωB97M-V). D3 is the dftd3 library's, with zero damping for RPBE and Becke–Johnson damping for HSE06. The free adsorbate is in a box, at Γ, relaxed from a conformer that the learned potential OrbMol chose. The DFT code's cutoffs are the middle of a smooth edge, and its single points have its search for lower electronic states. The slab's runs have no spin, and that with the adsorbate was tested for a magnetic state.", "slab": "The slab was cut from a glass that the learned potential PET-MAD-S 1.6 quenched from the melt, and that r²SCAN+rVV10 relaxed to zero stress. Its lower part is held, and carries three split water molecules. That potential placed the water, and annealed the slab, and r²SCAN+rVV10 then chose among several forms. Its cell has 51 O, 12 Zn, 12 In, 12 Ga and 6 H, and one adsorbate on one side, which is 0.86 per nm².", "search": "The learned potential PET-MAD with D3 and another learned potential proposed poses from 240 starts and 48 further moves. DFT took a few steps in 10 trials, and went on to relax 4. The search was for the whole molecule, and didn't look for its reactions, whose products may lie much lower. Starts were put in contact, so a barrier may lie between the gas and a structure here.", "known_errors": "Against 25 measured energies of small molecules on bare MgO, TiO₂ and ZnO, r²SCAN+rVV10 passed our check. It missed them by 0.12 eV on average (20% of their mean), always binding too strongly, and changes between like cases by 0.08 eV (23%). The other methods' errors in the energies were 9% in rev-vdW-DF2, 17% in RPBE-D3, 24% in HSE06-D3 and 19% in ωB97M-V. None of those adsorbates had Al, so this case counts as unchecked. In 76 adsorptions of molecules on silicon and, less often, its oxide and nitride, mostly weak ones, the mean differences from our values corrected to CCSD(T) were 8% (0.05 eV) for r²SCAN+rVV10, 10% for rev-vdW-DF2, 12% for ωB97M-V, 15% for RPBE-D3 and 17% for HSE06-D3. In 70 random cases, two searches that were at least as thorough as this one differed by over 0.05 eV in five (by up to 1.2 eV, or about 50%), and in a sixth only one of them found a minimum with the molecule whole. So a lower structure is missed in a few per cent or more. In 25 cases, 1.3 to 2 times the area moved the energy by 0.02 eV on average (1%), and 0.19 at most. In 27 cases on nine crystalline faces, a slab half as thick again moved it by 0.01 eV on average (1%) and 0.08 at most, but on rutile TiO₂(110) the thickness moved it by up to 0.3 eV (12%). ", "notes": ["This is one patch of 1.2 nm² of one glass, whose sites differ from each other and from other patches'.", "The energies count from a single molecule, but its vapour can be largely dimers or larger clusters, from which it would bind less strongly."], "adsorption_energy_eV": {"r²SCAN+rVV10": -3.4, "rev-vdW-DF2": -2.93, "RPBE-D3": -2.94, "HSE06-D3": -3.41, "ωB97M-V": -3.42}, "agreement": "The 5 functionals agree on the sign. They span 0.49 eV, or 14% of r²SCAN+rVV10's value.", "log10_of_the_desorption_rate_per_s": {"about": "Only an estimate, which takes the binding energy for the barrier. Its prefactor of 1e16 per second is assumed, and could be off by two or three powers of ten. Each 0.1 eV of error in the energy is about another, and r²SCAN+rVV10 mostly binds too strongly, so the true rate is probably higher, and may lie outside the range. A reaction may come first.", "150 °C": {"r²SCAN+rVV10": -24, "range_over_the_functionals": [-25, -19]}, "300 °C": {"r²SCAN+rVV10": -14, "range_over_the_functionals": [-14, -10]}}, "in_r²SCAN+rVV10": {"geometry": {"about": "A bond here is a distance within 0.4 Å of the sum of two covalent radii, or 0.3 Å with H.", "binding": "Its Al is bonded to 1 O of the surface; its O is bonded to 1 Zn of the surface.", "bonds_to_the_surface": {"adsorbate Al (which had bonds to 2 C and 1 O) to surface O (which had bonds to 2 Ga)": {"ang": [1.83], "bond_index_ICOBI": [0.5]}, "adsorbate O (which had bonds to 1 C and 1 Al) to surface Zn (which had bonds to 3 O)": {"ang": [1.96], "bond_index_ICOBI": [0.25]}}, "height_of_its_lowest_O_over_the_outermost_O_ang": 0.3, "its_most_changed_bonds_free_and_adsorbed_ang": {"Al–O": [[1.698, 1.86]], "C–O": [[1.416, 1.457]], "Al–C": [[1.94, 1.963], [1.949, 1.96]]}, "largest_move_in_the_slab_but_for_H_ang": {"Zn": 0.47}, "shortest_distance_to_its_periodic_images_ang": 4.54}, "parts_of_the_energy_eV": {"straining_the_slab": 0.64, "straining_the_adsorbate": 1.0, "between_its_periodic_images_without_the_slab": -0.01, "joining_the_two_in_those_shapes": -5.03}, "rVV10's_term_within_the_whole_eV": -0.48, "bader_charges_e": {"net_on_the_adsorbate's_atoms": 0.13, "at_its_closest_bonds_before_and_after": {"adsorbate Al (which had bonds to 2 C and 1 O)": [2.4, 2.46], "surface O (which had bonds to 2 Ga)": [-1.22, -1.41], "adsorbate O (which had bonds to 1 C and 1 Al)": [-1.43, -1.33], "surface Zn (which had bonds to 3 O)": [1.28, 1.33]}}, "dipole_of_the_free_adsorbate_debye": 0.88, "shift_of_the_vacuum_level_on_adsorption_eV": -0.37, "other_relaxed_structures": [{"binding": "Its Al is bonded to 1 O of the surface; its O is bonded to 1 Ga of the surface.", "closest_bonds": ["adsorbate Al (which had bonds to 2 C and 1 O) to surface O (which had bonds to 2 Ga), 1.79 Å", "adsorbate O (which had bonds to 1 C and 1 Al) to surface Ga (which had bonds to 4 O), 1.95 Å"], "energy_from_the_same_zero_eV": -3.35}, {"binding": "Its Al is bonded to 1 O of the surface; its O is bonded to 1 In of the surface.", "closest_bonds": ["adsorbate Al (which had bonds to 2 C and 1 O) to surface O (which had bonds to 1 Ga and 1 In), 1.81 Å", "adsorbate O (which had bonds to 1 C and 1 Al) to surface In (which had bonds to 4 O), 2.18 Å"], "energy_from_the_same_zero_eV": -3.31}, {"binding": "Its Al is bonded to 1 O of the surface; its O is bonded to 1 Zn of the surface; 1 of its C is bonded to 1 In of the surface.", "closest_bonds": ["adsorbate Al (which had bonds to 2 C and 1 O) to surface O (which had bonds to 1 Ga and 1 In), 1.79 Å", "adsorbate O (which had bonds to 1 C and 1 Al) to surface Zn (which had bonds to 3 O), 2.00 Å"], "energy_from_the_same_zero_eV": -3.25}], "structure": {"about": "In Å, from the slab's nearest atom, with z along the outward normal.", "cell_ang": [[10.829, 0.0, 0.0], [0.318, 10.751, 0.0], [0.0, 0.0, 35.0]], "adsorbate": ["Al 0.51 0.99 1.45", "C -1.06 2.09 1.87", "H -1.95 1.47 2.05", "H -1.33 2.79 1.06", "H -0.93 2.71 2.76", "C 1.36 -0.23 2.73", "H 0.73 -1.11 2.91", "H 1.54 0.22 3.71", "H 2.33 -0.60 2.37", "C 2.03 4.21 1.85", "C 2.60 2.81 1.67", "C 4.05 2.84 1.23", "O 1.82 2.06 0.69", "H 2.54 4.73 2.66", "H 0.96 4.16 2.09", "H 2.18 4.80 0.95", "H 2.53 2.26 2.61", "H 4.46 1.84 1.12", "H 4.12 3.38 0.27", "H 4.66 3.38 1.95"], "nearest_atoms_of_the_slab": ["O 0.00 0.00 0.00", "Zn 1.80 2.86 -1.10", "O 2.15 4.67 -1.59", "O 4.99 4.25 -1.99", "Zn 5.14 2.40 -1.98", "O 4.09 6.57 0.39", "Zn 4.06 0.11 -1.13", "O 5.79 0.74 -1.29", "O 2.91 -1.17 -0.48", "In 5.56 5.81 -0.76", "O 3.11 1.59 -2.12", "O -0.03 2.65 -1.82", "Ga -0.50 0.94 -1.56", "Ga 1.10 -1.21 -0.92", "Ga 1.05 6.12 -1.93", "O 1.62 7.69 -1.10", "Ga 3.53 7.77 -0.79"]}}, "orbital_levels_from_the_vacuum_eV": {"about": "A thin slab's edges differ from a thick crystal's, and may be those of either face. An empty level within 1.2 eV of the vacuum is left out.", "r²SCAN+rVV10": {"clean_slab_over_the_whole_zone": {"highest_filled": -7.22, "lowest_empty": -5.28}, "free_adsorbate": {"highest_filled": -6.43}, "with_the_adsorbate_on_the_mesh": {"highest_filled": -6.3, "lowest_empty": -4.89, "shares_of_those_on_the_adsorbate": [0.97, 0.02]}}, "HSE06": {"clean_slab_over_the_whole_zone": {"highest_filled": -8.01, "lowest_empty": -4.99}, "free_adsorbate": {"highest_filled": -7.13}, "with_the_adsorbate_on_the_mesh": {"highest_filled": -6.92, "lowest_empty": -4.62, "shares_of_those_on_the_adsorbate": [0.97, 0.01]}}}, "runs_below": "They are those on the slab with its adsorbate, and any that ran out of memory. The references' had like inputs, and are left out with their warnings. The first steps were stopped after six on purpose, which the DFT code can call a failure.", "run_times": ["run in the DFT code that needed more memory, 2 runs: 39 to 465 s each on 8 vCPUs (AMD EPYC).", "relaxations with a learned potential, and not DFT (113 atoms): 56 s on one shared H100.", "search for poses with the learned potential PET-MAD-S 1.6.0 and D3 (113 atoms): 783 s on 16 vCPUs (Intel Xeon).", "r²SCAN+rVV10 first steps from several poses in the DFT code, 3 runs (113 atoms): 373 to 834 s each on 8 vCPUs (AMD EPYC, Intel Xeon).", "r²SCAN+rVV10 relaxation, 4 runs (113 atoms): 147 to 503 s each on 8 vCPUs (AMD EPYC, Intel Xeon).", "r²SCAN+rVV10 single point, 4 runs (113 atoms): 161 to 179 s each on 8 vCPUs (AMD EPYC, Intel Xeon).", "rev-vdW-DF2 and RPBE single points (113 atoms): 173 s on 8 vCPUs (Intel Xeon).", "HSE06 single point (113 atoms): 524 s on 8 vCPUs (Intel Xeon).", "ωB97M-V single point (113 atoms): 595 s on 16 vCPUs (AMD EPYC)."]}